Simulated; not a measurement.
{"property": "core-level binding energies and their shifts (XPS)", "surface": "bare anatase TiO₂(101)", "species": "HBr (hydrogen bromide), adsorbed whole. Its Br is bonded to 1 Ti of the surface.", "structure_from": "r²SCAN+rVV10 in our DFT code relaxed it, after a search with a learned potential. It's the lowest structure found in which the adsorbate stays whole, but the search also met a lower product of a reaction. In that functional it lies at -0.44 eV from the clean slab and the free adsorbate.", "series": ["Core levels after adsorption of the hydrides of Ge, As, Se and Br on bare anatase TiO₂(101), changing the element", "Core levels after adsorption of the hydrogen halides on bare anatase TiO₂(101), changing the halogen", "Core levels after adsorption of HBr on bare oxides, changing the oxide", "Core levels after adsorption of HBr on bare TiO₂ and SrTiO₃, changing the form and face"], "slab": "The slab was cut from the bulk crystal, with 4 corrugated layers, of which the lowest is held. Its back is bare and relaxed. Here its cell has 96 O, 48 Ti, Br and H in all, on 1.16 nm², which makes 0.86 of the added species per nm².", "definition": "A binding energy is the energy that takes one electron out of that atom's core shell, with the other electrons relaxed and the nuclei held, as in the main line of an X-ray photoelectron spectrum (XPS). It counts from the clean face's vacuum level, with the substrate's own lines held where they are on the clean face, as spectra are aligned in practice. A measured spectrum counts from the sample's Fermi level, and so lies several eV lower, so it's the distances between the lines here, the substrate's included, that compare with one. A shift is this line less the other, so that a positive one is a higher binding energy. Its initial-state part is the change in the depth of the shell's Kohn–Sham level without a hole, and its final-state part is the rest, which is negative where the hole is better screened. Satellites, multiplets and vibrations are left out.", "method": "Plane-wave PAW DFT in VASP 6.6.1, in r²SCAN, HSE06 and PBEsol, all on that one structure, with a cutoff of 450 eV, real-space projectors, Gaussian smearing of 0.05 eV, the Γ point, and the Coulomb kernel cut off across the vacuum. The PAW files are O, Ti_sv, Br_GW and H. Each energy is the difference of two self-consistent total energies, with and without the hole (ΔSCF). The hole is spherical and has no spin, and the rest of the core is frozen. The runs have no spin. The electron leaves the slab. Our own classical correction turns the thin slab, with a hole in every cell, into a thick solid with one hole. It treats the hole as a charge in a layered dielectric (after Komsa and Pasquarello, Phys. Rev. Lett. 110, 095505, 2013), whose permittivity is the slab's own answer to a field in r²SCAN. With a hole the bands' fillings are held, with few or no empty bands, so VASP's warnings of too few bands and of their order are expected. The energy is minimised until a step gains under 3 meV, or for at most 16 steps (twice, if those still gain over 30), in PBEsol from the ground state's orbitals, and then in each other functional from the last one's. That aims at the state which grows out of the ground state, though where the hole pulls an empty level down, electrons can drift into it. Charges are Bader's, from critic2, and count the hole's own. They're only a rough guide to a shift, since a hole makes its atom's basin swell, and the border between two atoms of one element moves easily. So a species' gain of Bader electrons overstates what the hole draws from the slab, most of all where its atom is bonded to the surface. A bond here is a distance within about 0.4 Å of the sum of two covalent radii.", "scale": "The calculation gives only differences, so each functional is made to match one measured line of each element, which no shift depends on: Br 3d5/2 at 77.36 eV in HBr gas (as given by Beach, 1985); Ti 2p3/2 at 453.8 eV from the Fermi level in titanium (as given by the X-Ray Data Booklet), with HSE06 made to match r²SCAN on TiCl4 gas instead; O 1s at 539.9 eV in H2O gas (as given by Ozaki et al., 2016). ", "known_errors": "Our lab check was on OH, water and small molecules on oxides, half of them on TiO₂. r²SCAN missed 14 measured shifts between two lines of one element in one sample by 0.30 eV on average, or 11% of their mean size (HSE06 by 0.31 eV and PBEsol by 0.29 eV), and by 1.1 at most, and had the right sign in 14 of the 14 of 0.2 eV or more. It missed 4 distances between lines of unlike elements by 0.34 eV on average, or 0.16% (HSE06 by 0.26 eV and PBEsol by 0.53 eV), and by 0.5 at most. That met our own marks. It had no case like this one, with such a species on this sort of substrate, so these values' errors may be larger. A transition metal's own line in a compound is less sure: r²SCAN missed 6 measured shifts of Ti, Cr, Fe and Co between gases by 0.45 eV on average, or 18% (HSE06 by 0.30 eV). The scale of Ti is set in a metallic crystal, and carries over to other materials less well. On such scales r²SCAN's binding energies of gases were off from measurements by -0.1 to +0.1 eV for Sn, -1.2 to -0.3 eV for Ti, -1.1 to -0.3 eV for Cr, +0.3 to +0.4 eV for Fe and +0.2 to +0.9 eV for Co (at most 0.3%), and no other element was tested. A distance between such a line and another element's has that error too, and shifts between like compounds should be surer. On the molecules by which we chose the PAW files, r²SCAN's shifts differed on average from those of all-electron PySCF, whose whole core relaxes, by 0.08 eV for Br (3%; 4 molecules; 0.01 eV in the final-state part alone), 0.09 eV for Ti (3%; 3 molecules; 0.10 eV in the final-state part alone) and 0.03 eV for O (2%; 8 molecules; 0.05 eV in the final-state part alone). In tests on a few insulators and semiconductors, a line moved by 0.03 eV on average and 0.16 at most with the holes twice as far apart, at the same coverage (21 holes, in PBEsol); by 0.03 eV on average and 0.10 at most with a thicker slab (9 holes, in PBEsol); by 0.01 eV on average and 0.08 at most with a finer k-mesh (15 holes, in PBEsol); by 0.03 eV on average and 0.13 at most with a cutoff of 600 eV and exact projectors (9 holes, in r²SCAN). Between our thin slabs of one compound, the distance of the substrate's own lines from each other varies by up to about 0.4 eV (0.7 in SrTiO₃). No shift of a surface species from a free molecule was checked against measurements, and such a one also has the error of the face's vacuum level. The lines are for this coverage, and include the field of the species in the other cells. In three PBEsol tests outside metals, a quarter of the coverage moved a line by 0.14 to 0.37 eV, or 14 to 27% of the species' change to the vacuum level. A line also depends on its structure: bonds 0.02 Å shorter moved one molecule's Hf 4f by 0.22 eV.", "substrate": {"about": "Its own lines are of a hole on one atom near the clean slab's middle, which is only 6 Å under its outermost atoms, moved by their initial-state shifts to the mean of that element's atoms there.", "binding_energy_eV": {"Ti 2p3/2": {"r²SCAN": 463.4, "HSE06": 463.7, "PBEsol": 462.98}, "O 1s": {"r²SCAN": 535.58, "HSE06": 535.64, "PBEsol": 535.67}}, "electronic_permittivity_in_the_slab's_middle_in_r²SCAN": 5.3, "change_of_the_vacuum_level_from_the_clean_face's_in_r²SCAN_eV": -0.36}, "lines": [{"line": "Br 3d5/2", "atom": "Br1", "which_is": "Br in HBr, bonded to H, and to Ti of the surface", "atoms_like_it_with_itself": 1, "bond_lengths_ang": {"H": [1.42], "surface Ti": [3.02]}, "height_over_the_clean_face's_outermost_heavy_atom_ang": 2.0, "binding_energy_eV": {"r²SCAN": 76.78, "HSE06": 76.83, "PBEsol": 76.68}, "shifts": [{"from": "free HBr's Br bonded to H", "eV": {"r²SCAN": -0.58, "HSE06": -0.53, "PBEsol": -0.68}, "initial-state_part_in_r²SCAN_eV": 0.97, "final-state_part_in_r²SCAN_eV": -1.55}], "in_r²SCAN": {"bader_charge_without_and_with_the_hole_e": [-0.14, 0.42], "species'_gain_of_bader_electrons_with_the_hole": 0.11, "correction_for_the_hole's_images_already_included_eV": 3.61}}, {"line": "Ti 2p3/2", "atom": "Ti2", "which_is": "surface Ti bonded to 5 O, and to Br of the species", "atoms_like_it_with_itself": 1, "bond_lengths_ang": {"O": [1.8, 1.84, 1.97, 1.97, 2.03], "species Br": [3.02]}, "height_over_the_clean_face's_outermost_heavy_atom_ang": -0.8, "binding_energy_eV": {"r²SCAN": 463.32, "HSE06": 463.56, "PBEsol": 462.91}, "shifts": [{"from": "the substrate's own line", "eV": {"r²SCAN": -0.07, "HSE06": -0.13, "PBEsol": -0.07}, "initial-state_part_in_r²SCAN_eV": -0.29, "final-state_part_in_r²SCAN_eV": 0.22}], "in_r²SCAN": {"bader_charge_without_and_with_the_hole_e": [2.26, 2.06], "correction_for_the_hole's_images_already_included_eV": 3.04}}], "agreement_of_the_functionals": {"shifts_whose_sign_they_agree_on": 1, "shifts_whose_sign_they_disagree_on": 0, "other_shifts_within_0.1_eV_of_zero_in_one_or_more": 1, "their_mean_span": "0.11 eV, or 32% of the shifts' mean size"}, "clean_face's_top_atoms'_binding_energies_in_r²SCAN_eV": ["Ti bonded to 5 O, 0.9 Å deep: 463.26", "Ti bonded to 6 O, 1.4 Å deep: 463.46"], "structure": {"about": "In Å, with z along the outward normal. The atoms with lines are numbered, and the rest of the species and the slab's nearest atoms follow.", "cell_ang": [[11.325, 0.0, 0.0], [0.0, 10.247, 0.0], [0.0, 0.0, 26.0]], "atoms": ["Br1 0.00 0.00 0.00", "Ti2 0.00 1.08 -2.82", "H -0.01 1.37 0.38", "O 0.00 2.04 -4.34", "O 0.00 2.71 -1.97", "O -1.90 0.60 -2.69", "O 1.91 0.60 -2.69", "O 0.00 -0.85 -3.42", "Ti 0.00 3.86 -3.39", "Ti 1.89 -1.25 -3.42", "Ti -1.89 -1.25 -3.42"]}, "run_times": ["the ground state of a slab in VASP, in PBEsol and then r²SCAN and then HSE06, with its answer to a field (146 atoms): 3,957 s on 16 vCPUs (Intel Xeon).", "a core hole of a slab in VASP, in PBEsol and then r²SCAN and then HSE06, 2 runs (146 atoms): 2,667 to 2,966 s each on 16 vCPUs (AMD EPYC)."]}